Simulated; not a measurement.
{"formula": "DyAsS", "space_group": "Pnma", "property": "optical response and colour of a metal", "method": {"name": "r²SCAN", "program": "our DFT code", "known_error": "In our tests on 21 metals, its reflectance near 633 nm missed the measured one by 4 percentage points in the median, but by 19 to 28 in copper, TiN and AuAl₂, and in an earlier test by 38 in VN."}, "notes": ["The spectrum is that of independent particles, without local fields or spin–orbit coupling. The free electrons' damping isn't calculated, but taken as 0.1 eV. The transitions between bands are smeared by 0.1 eV, and their lifetimes, which would smooth peaks and dips, are left out.", "A reflectance is a flat surface's at normal incidence, and the colour is that of its mirror reflection in daylight. They and ε are means over polarisations. The film is free-standing and has that mean ε, and the sunlight is AM1.5G. The sphere is far smaller than the wavelength, and a value for a range is a mean over photon energy.", "The 4f electrons of Dy are held in the core, so every transition from or to them is missing.", "The remaining notes are on the crystal's structure and ground state.", "Dy is calculated as trivalent, with its 4f electrons held in the core, so their moment and levels are left out. Its PAW file is pslibrary's, regenerated with an added f projector that was set by agreement with VASP."], "caution": "Some of these results are doubtful; see the notes after them.", "structure": {"cell": {"a": 16.946, "b": 3.811, "c": 3.84}, "sites": [["Dy", "4c", 0.1456, 0.25, 0.2347], ["As", "4c", 0.0014, 0.25, 0.7165], ["S", "4c", 0.3129, 0.25, 0.2371]], "relaxed_in": "r²SCAN", "starting_structure": "a calculated one from the Open Quantum Materials Database"}, "values": {"unscreened_plasma_energy_of_free_electrons_eV": null, "polarisation_of_plasmon_and_onset": "none, as they are those of the mean ε", "lowest_plasmon_eV": null, "interband_onset_eV": null, "reflectance_percent": {"450 nm": 36, "550 nm": 44, "633 nm": 50, "650 nm": 50}, "permittivity_at_633_nm": {"ε1": 0.16, "ε2": 17}, "interband_ε2": {"0.5 eV": 22, "0.75 eV": 25, "1 eV": 21, "1.25 eV": 18, "1.5 eV": 19, "2 eV": 15, "3 eV": 7.1, "5 eV": 9.9}, "colour_CIELAB": {"L*": 73, "a*": 1, "b*": 10, "C*": 10}, "sunlight_absorbed_by_an_opaque_piece_percent": 54, "daylight_through_a_10_nm_film_percent": 38, "width_of_hyperbolic_range_eV": 0.0, "absorption_of_a_small_sphere_in_water_um2_per_um3": {"400 to 700 nm": 15, "700 to 1350 nm": 3.3}, "mean_interband_ε2_from_800_to_2500_nm": 21}, "ground_state": {"method": "r²SCAN", "program": "our DFT code", "energy_above_hull_meV_per_atom": 0, "magnetic_order_without_4f_moments": "none"}, "notes_on_the_results": {"notes": ["In this method it is a semimetal, whose few free carriers depend on how the Fermi level is smeared. Their plasma energy comes out about 0.6 eV (0.1 along a, 0.9 along b and 0.4 along c), which is too rough to count as a value, and the plasmon gets none either.", "Up to 8 eV, the mean ε₂ of the transitions between bands has local peaks of 25 at 0.8 eV, 21 at 1.7 eV and 11 at 5.8 eV. It is already over 1 at 0.3 eV, the lowest energy that is looked at, so no onset is given.", "At 633 nm, by axis, ε is 9.5 + 4.0i along a, −7.3 + 19i along b and −1.7 + 27i along c. Depending on the polarisation, it reflects 28% along a, 61% along b and 59% along c, a contrast of 33 points.", "Between 0.5 and 5 eV, a small sphere of it in water absorbs with its most prominent peak at 3.28 eV, where its cross-section for each volume is 26 μm² per μm³ and ε is 0.41 + 7.3i for the polarisation that absorbs most. By 5 eV that cross-section has risen further, to 35. The sphere's plasmon needs ε₁ near −3.5 and a small ε₂.", "From 1.38 eV to 2.83 eV, ε₁ is negative for one polarisation and positive for another, and that is the widest of several such stretches. But to count as hyperbolic it has to be larger in size than ε₂ in both, and no such range is 0.05 eV wide. Within that stretch it comes nearest at 2.12 eV, where ε is 9.3 + 3.6i along a, −6.7 + 13i along b and −2.8 + 19i along c.", "The remaining notes are on the crystal's structure and ground state.", "Only estimates put some other structures of this formula higher, so one may still be lower. They rest on stored DFT results in VASP's r²SCAN, shifted by a fit to the scale of our DFT code's r²SCAN. Only the shift depends on structures that a learned potential relaxed.", "The ground state's bands, in r²SCAN, touch or overlap only slightly, and that functional can close a real gap."]}, "run_times": {"this_property": ["Our DFT code, r²SCAN single point with independent-particle optics (12 atoms, 160 k-points, 91 empty bands): 35 min on 4 vCPUs (AMD EPYC)."]}}